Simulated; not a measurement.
{"formula": "CuN3", "space_group": "I4_1/amd", "property": "band gap", "method": {"name": "HSE06, without phonons or spin–orbit coupling, but for the values that name the coupling", "program": "dft", "known_error": "In our tests on 80 compounds of Cu or Ag, HSE06 missed the measured gap by 0.35 eV on average, and was usually too narrow."}, "notes": ["The remaining notes are on the crystal's structure and ground state.", "r²SCAN makes azides too stable beside N₂. So an azide can seem stable though the real one would release energy by giving off N₂."], "structure": {"origin_choice": 2, "cell": {"a": 7.916, "c": 5.81}, "sites": [["Cu", "8c", 0, 0, 0], ["N", "8d", 0, 0, 0.5], ["N", "16h", 0, 0.0653, 0.6824]], "relaxed_in": "r²SCAN+rVV10", "starting_structure": "a calculated one from the Materials Project"}, "values": {"band_gap_eV": 2.04, "gap_type": "direct", "valence_top_at": "Γ", "conduction_bottom_at": "Γ", "least_direct_gap_eV": 2.04, "band_gap_with_spin_orbit_eV": 2.03}, "measured": ["Measured on CuN3 (I41/a): band gap 4.17 eV."], "ground_state": {"method": "r²SCAN+rVV10", "program": "dft", "energy_above_hull_meV_per_atom": 598, "band_gap_eV": 1.08, "magnetic_order": "none"}, "notes_on_the_results": {"notes": ["The gap with spin–orbit coupling is HSE06's, less the 0.01 eV that the coupling takes from the gap in r²SCAN on this structure.", "The remaining notes are on the crystal's structure and ground state.", "The crystal's relaxation began in space group I4_1/a with 16 atoms in the primitive cell, and ended within 0.03 Å of the higher symmetry of space group I4_1/amd.", "The crystal's strongest bonds, judged by their lengths, formed chains before its relaxation, and now form a three-dimensional network."]}, "run_times": {"this_property": ["HSE06 single point with band energies (16 atoms, 5×5×5 k-mesh, bands at 1 k-point): 54 s on 16 vCPUs (Intel Xeon).", "r²SCAN single point, 2 runs (16 atoms): 3 s (45 k-points) and 10 s (256 k-points) on 4 vCPUs (AMD EPYC).", "r²SCAN single point with band energies, 2 runs (16 atoms, 45 k-points): 3 s (bands at 3 k-points) and 8 s (bands at 60 k-points) on 4 vCPUs (AMD EPYC).", "r²SCAN+SOC single point with band energies (16 atoms, 45 k-points, with a search for the band edges): 45 s on 16 vCPUs (AMD EPYC).", "Together these used 28 vCPU-minutes.", "Of these, the runs added for a study of the band edges with spin–orbit coupling used 14 vCPU-minutes."]}}